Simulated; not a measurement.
{"formula": "CsNa3P4O12·4H2O", "space_group": "Imm2", "property": "band gap", "method": {"name": "HSE06, without phonons or spin–orbit coupling, but for the values that name the coupling", "program": "dft"}, "notes": ["HSE06's band edges were sought on its k-mesh, at points where the ground state's bands lie at or near their edges, and where its own levels pointed to a narrower gap. So a place that symmetry doesn't fix is usually taken from those bands, and is only rough.", "Coordinates of k are in the reciprocal axes of the conventional cell."], "values": {"band_gap_eV": 7.04, "gap_type": "indirect", "valence_top_at": "near k = (0.56, 0, 0)", "conduction_bottom_at": "Γ", "least_direct_gap_eV": 7.19, "least_direct_gap_at": "Γ", "band_gap_with_spin_orbit_eV": 7.04}, "structure": {"cell": {"a": 7.765, "b": 14.376, "c": 6.949}, "sites": [["Cs", "2a", 0, 0, -0.0099], ["Na", "2b", 0, 0.5, 0.3217], ["Na", "4d", 0, 0.2795, 0.2729], ["H", "8e", 0.0993, 0.2444, 0.9038], ["H", "8e", 0.0989, 0.3598, 0.6557], ["P", "8e", 0.1952, 0.1018, 0.5039], ["O", "4c", 0.2016, 0, 0.4043], ["O", "4d", 0, 0.1066, 0.5802], ["O", "4d", 0, 0.2147, 0.9626], ["O", "4d", 0, 0.3696, 0.5718], ["O", "8e", 0.1962, 0.3953, 0.1789], ["O", "8e", 0.2215, 0.169, 0.3429]], "relaxed_in": "r²SCAN", "starting_structure": "a measured one from the Crystallography Open Database"}, "ground_state": {"method": "r²SCAN", "program": "dft", "energy_above_hull_meV_per_atom": 33, "band_gap_eV": 5.89, "magnetic_order": "none"}, "notes_on_the_results": {"notes": ["Spin–orbit coupling doesn't change the gap in r²SCAN on this structure, and so is taken not to change HSE06's."], "on_the_method": {"known_error": "In our tests on 19 crystals other than halides to which it gave over 6 eV, HSE06 missed the measured gap, mostly an edge of absorption, by 0.65 eV on average, and was usually too narrow."}}, "run_times": {"this_property": ["HSE06 single point with band energies (32 atoms, 16 k-points, bands at 4 k-points): 31 s on 16 vCPUs (AMD EPYC).", "r²SCAN+SOC single point with band energies (32 atoms, 32 k-points, with a search for the band edges over many further k-points): 1.9 min on 16 vCPUs (AMD EPYC).", "Together these used 39 vCPU-minutes.", "Of these, the runs added for a study of the band edges with spin–orbit coupling (methods run: r²SCAN+SOC) used 31 vCPU-minutes.", "A calculation may also rest on runs that weren't added for it."]}}